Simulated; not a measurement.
{"formula": "CaTiSb(PO4)3", "space_group": "R3c", "property": "band gap", "method": {"name": "HSE06, without phonons or spin–orbit coupling, but for the values that name the coupling", "program": "dft", "known_error": "In our tests on 25 oxides of early transition metals to which it gave 2 to 4 eV, HSE06 missed the measured gap, mostly an edge of absorption, by 0.4 eV on average, and was usually too wide."}, "notes": ["The change that spin–orbit coupling makes to the gap is from HSE06 made self-consistent with it.", "Coordinates of k are in the reciprocal axes of the conventional cell."], "values": {"band_gap_eV": 3.65, "gap_type": "direct", "valence_top_at": "zone-boundary point k = (0, 0.5, 1)", "conduction_bottom_at": "zone-boundary point k = (0, 0.5, 1)", "least_direct_gap_eV": 3.65, "band_gap_with_spin_orbit_eV": 3.64, "least_direct_gap_with_spin_orbit_eV": 3.64}, "structure": {"cell": {"a": 8.821, "c": 21.826}, "sites": [["Ca", "6a", 0, 0, -0.0014], ["Ti", "6a", 0, 0, 0.1494], ["Sb", "6a", 0, 0, 0.3569], ["P", "18b", 0.0365, 0.2895, 0.2563], ["O", "18b", 0.031, 0.1954, 0.195], ["O", "18b", 0.0609, 0.2578, 0.9407], ["O", "18b", 0.1046, 0.2114, 0.3052], ["O", "18b", 0.1811, 0.483, 0.2503]], "relaxed_in": "r²SCAN", "starting_structure": "a calculated one from the Alexandria database"}, "ground_state": {"method": "r²SCAN", "program": "dft", "energy_above_hull_meV_per_atom": 65, "band_gap_eV": 2.58, "band_gap_with_spin_orbit_eV": 2.57, "magnetic_order": "none"}, "notes_on_the_results": {"notes": ["The conduction bands are as low at Γ, to within 0.01 eV."]}, "run_times": {"this_property": ["HSE06 single point with band energies, 2 runs (36 atoms): 21 s (2×2×2 k-mesh, bands at 1 k-point) and 90 s (3×3×3 k-mesh, bands at 4 k-points) on 16 vCPUs (AMD EPYC).", "HSE06+SOC single point with band energies (36 atoms, 2×2×2 k-mesh, bands at 1 k-point): 95 s on 32 vCPUs (AMD EPYC).", "Together these used 80 vCPU-minutes."]}}